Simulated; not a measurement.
{"formula": "La4SbAsTe2", "space_group": "P2/m", "property": "plasma frequency and Fermi velocity", "method": {"name": "r²SCAN+rVV10", "program": "The DFT code and BoltzTraP2 26.3.1", "known_error": "In our tests on 28 metals, its plasma frequencies missed the measured ones by 13% in the median and were mostly too high, most of all in the magnets Fe and FeSn, at 1.7 and 2.6 times the measured."}, "notes": ["BoltzTraP2 interpolated the bands from 1616 irreducible k-points. The sums over the Fermi surface are at 300 K, without spin–orbit coupling. The plasma frequency is Drude's, unscreened. All electrons are taken to have one mean free path λ, which isn't calculated. Correlations that make electrons heavier are left out."], "values": {"plasma_frequency_eV": 3.37, "rms_fermi_velocity_1e5_m_per_s": 5.68, "resistivity_times_mean_free_path_1e-16_ohm_m2": 25.8, "lowest_plasma_frequency_eV": 3.23, "highest_plasma_frequency_eV": 3.49, "resistivity_times_mean_free_path_along_best_axis_1e-16_ohm_m2": 24.1, "resistivity_times_mean_free_path_along_worst_axis_1e-16_ohm_m2": 27.4}, "structure": {"cell": {"a": 7.833, "b": 4.507, "c": 7.907, "beta": 109.14}, "sites": [["La", "2m", 0.2665, 0, 0.7717], ["La", "2n", 0.2547, 0.5, 0.235], ["Sb", "1a", 0, 0, 0], ["As", "1e", 0.5, 0.5, 0], ["Te", "1f", 0, 0.5, 0.5], ["Te", "1g", 0.5, 0, 0.5]], "relaxed_in": "r²SCAN+rVV10", "starting_structure": "a calculated one from the Alexandria database"}, "ground_state": {"method": "r²SCAN+rVV10", "program": "dft", "energy_above_hull_meV_per_atom": 11, "magnetic_order": "none"}, "notes_on_the_results": {"notes": ["The plasma frequency is 3.49 eV along a, 3.39 along b and 3.23 normal to the ab plane, with a root mean square of 3.37. On their own k-mesh, these sums have 0.44 states per eV and atom at the Fermi level.", "The resistivity times λ is 24.1 × 10⁻¹⁶ Ω m² at 5° from a, 26.1 along b and 27.4 at 5° from the normal to the ab plane, with a harmonic mean of 25.8."]}, "run_times": {"this_property": ["r²SCAN+rVV10 single point with band energies, 7 runs (8 atoms, 168 k-points): from 13 s (bands at 78 k-points) to 50 s (bands at 1,616 k-points) on 16 vCPUs (AMD EPYC), summing to 2.8 min.", "BoltzTraP2, band interpolation and Boltzmann transport, 4 runs (8 atoms, 4 bands): from 3 s (78 irreducible k-points) to 11 s (1,616 irreducible k-points) on 4 vCPUs (AMD EPYC), summing to 21 s.", "Together these used 46 vCPU-minutes."]}}